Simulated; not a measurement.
{"formula": "LaMg", "space_group": "Pm-3m", "property": "surface energy and work function", "of": {"face": "(1 1 1)", "terminations": ["La, with Mg at 1.15 Å beneath it as cut", "Mg, with La at 1.15 Å beneath it as cut"]}, "method": {"name": "r²SCAN on a slab", "program": "dft", "known_error": "In our r²SCAN tests, work functions were 0.2 eV too low on average and up to 0.7 (37 faces of 16 crystals), and five elements' mean surface energies within 21% of measurement; compounds' are untested."}, "notes": ["The surface stress is rough: in our test on one face of a metal, it went from 0.8 to 1.9 N/m with the mesh and the thickness.", "The cut breaks 21.9 La–Mg (3.45 Å) and 10.9 La–La (3.98 Å) bonds per nm², for the two new faces together.", "The slab's two sides differ, so its energy and stress are their means, and any pair of numbers is in the order of the terminations.", "The slab is bare and stoichiometric. A learned potential (PET-OMat) chose its cut and starting positions, from which r²SCAN relaxed it, with its middle held. A reconstruction may have been missed, and no other thickness was tried."], "structure": {"cell": {"a": 3.98}, "sites": [["La", "1a", 0, 0, 0], ["Mg", "1b", 0.5, 0.5, 0.5]], "relaxed_in": "r²SCAN", "starting_structure": "a measured one from the Crystallography Open Database", "slab": {"atoms": 14, "thickness_A": 16.1, "surface_cell": {"a": 5.63, "b": 5.63, "gamma": 60.0}}}, "values": {"mean_surface_energy_J_per_m2": 1.0, "work_function_eV": [2.4, 3.34], "mean_tensile_surface_stress_averaged_over_directions_N_per_m": 0.4, "outer_atoms_move_out_from_slab_middle_A": [{"La": -0.13}, {"Mg": -0.28}]}, "ground_state": {"method": "r²SCAN", "program": "dft", "energy_above_hull_meV_per_atom": 0, "magnetic_order": "none"}, "notes_on_the_results": {"notes": ["Another cut of this face gives 0.96 J/m²."]}, "run_times": {"this_property": ["The learned potential PET-OMat, first guess at the structure, which DFT may not use (2 atoms): 8 s on 4 vCPUs (Intel Xeon).", "The learned potential PET-OMat, screening and relaxations of candidate slabs, 3 runs (at most 112 atoms): from 19 s (1 face) to 36 s (8 faces) on 16 vCPUs (Intel Xeon), summing to 76 s.", "r²SCAN relaxation in a fixed cell, 4 runs (cell with vacuum): from 12 s (8 atoms, 100 k-points, 4 steps) to 65 s (28 atoms, 28 k-points, 5 steps) on 16 vCPUs (AMD EPYC), summing to 1.9 min.", "r²SCAN single point, 2 runs (cell with vacuum): 20 s (12 atoms, 140 k-points) and 68 s (28 atoms, 60 k-points) on 16 vCPUs (AMD EPYC).", "r²SCAN single point, 6 runs: from 10 s (2 atoms, 3,332 k-points) to 63 s (14 atoms, 100 k-points, cell with vacuum) on 4 vCPUs (AMD EPYC), summing to 3.0 min.", "Together these used 87 vCPU-minutes.", "These runs were for 4 cuts of its faces together."]}}